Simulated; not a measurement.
{"formula": "NiPd12Bi3", "space_group": "P4/mmm", "property": "relaxed structure and formation energy", "method": {"name": "r²SCAN", "program": "dft", "known_error": "On magnetic metals in our tests, it missed measured formation enthalpies by 0.08 eV per atom and volumes by 2% on average. Its competing phases and elements may have used any of our builds. Put on one zero, their energies agreed within 0.13 meV per atom in nine of ten, but about one magnetic run in fifty ended in another state."}, "notes": ["A learned potential took the relaxation's first steps, and DFT finished it. No distortion of lower symmetry was looked for, except any that an order of spins or orbitals brings, so the crystal may be unstable against one.", "The hull is built from a list of measured and predicted phases of these elements, in the same method. Most of those were relaxed by a learned potential and then loosely by DFT, which in a few left the potential's cell as it was.", "In our tests the cohesive energies of 22 transition metals missed by 0.4 eV per atom on average, and a compound carries its elements' errors in proportion.", "Without spin–orbit coupling, which lowers free atoms of Tl, Pb, Bi and Po, the cohesive energy is too high.", "The states at the Fermi level are averaged over about 0.1 eV.", "A label such as Pd1 counts that element's sites, in the structure's order.", "Our list of phases has no other structure of this formula, so none was compared.", "r²SCAN can give a metal moments that are too large, or that the real one lacks, and can choose the wrong order."], "structure": {"cell": {"a": 4.048, "c": 16.088}, "sites": [["Ni", "1a", 0, 0, 0], ["Pd", "1c", 0.5, 0.5, 0], ["Pd", "1d", 0.5, 0.5, 0.5], ["Pd", "2h", 0.5, 0.5, 0.2483], ["Pd", "4i", 0, 0.5, 0.1128], ["Pd", "4i", 0, 0.5, 0.3721], ["Bi", "1b", 0, 0, 0.5], ["Bi", "2g", 0, 0, 0.233]], "relaxed_in": "r²SCAN", "before_relaxation": {"source": "a calculated one from the Alexandria database", "space_group": "P4/mmm", "cell": {"a": 4.09, "c": 16.221}, "sites": [["Ni", "1a", 0, 0, 0], ["Pd", "1c", 0.5, 0.5, 0], ["Pd", "1d", 0.5, 0.5, 0.5], ["Pd", "2h", 0.5, 0.5, 0.2472], ["Pd", "4i", 0, 0.5, 0.1117], ["Pd", "4i", 0, 0.5, 0.3716], ["Bi", "1b", 0, 0, 0.5], ["Bi", "2g", 0, 0, 0.2333]]}}, "values": {"formation_energy_eV_per_atom": -0.17, "energy_above_hull_meV_per_atom": 30, "cohesive_energy_eV_per_atom": 3.96, "band_gap_eV": 0.0, "states_at_fermi_level_per_eV_per_atom": 0.44, "unenhanced_sommerfeld_coefficient_mJ_per_K2_per_mol_of_atoms": 1.04, "density_g_per_cm3": 12.36, "volume_Å3_per_atom": 16.47, "magnetic_order": "antiferromagnetic", "kind_of_order_is_decided_in_this_method": true, "net_moment_μB_per_formula_unit": 0.0, "formation_energy_with_spin_orbit_eV_per_atom": -0.125, "band_gap_with_spin_orbit_eV": 0.0, "states_at_fermi_level_with_spin_orbit_per_eV_per_atom": 0.46, "dimensions_of_bonding": 3, "is_polar": false, "nearest_neighbours_Å": {"Ni–Pd": 2.72, "Pd–Pd": 2.72, "Pd–Bi": 2.8}, "neighbours": {"Ni": "12 Pd (8 at 2.72 and 4 at 2.86 Å) [cuboctahedron]", "Pd1": "8 Pd at 2.72 Å and 4 Ni at 2.86 Å [cuboctahedron]", "Pd2 and Pd3": "4 Bi at 2.86 to 2.87 Å and 8 Pd at 2.84 to 2.97 Å [cuboctahedron]", "Pd4": "2 Ni at 2.72 Å, 8 Pd (2 at 2.72, 4 at 2.86 and 2 at 2.97 Å) and 2 Bi at 2.80 Å [cuboctahedron]", "Pd5": "8 Pd (2 at 2.84, 4 at 2.86 and 2 at 2.89 Å) and 4 Bi (2 at 2.89 and 2 at 3.02 Å) [cuboctahedron]", "Bi1 and Bi2": "12 Pd at 2.80 to 3.02 Å [cuboctahedron]"}, "shortest_distances_of_other_pairs_Å": {"Ni–Bi": 3.75}, "lowest_mixture_of_other_formulas": [{"formula": "Pd5Bi", "space_group": "C2/m", "share_of_atoms": 0.562, "formation_energy_eV_per_atom": -0.195, "structure_is_from": "Alexandria"}, {"formula": "Pd3Bi", "space_group": "Pmma", "share_of_atoms": 0.375, "formation_energy_eV_per_atom": -0.239, "structure_is_from": "the Materials Project"}, {"formula": "Ni", "share_of_atoms": 0.062}], "energy_above_that_mixture_meV_per_atom": 30}, "notes_on_the_results": {"notes": ["The values with spin–orbit coupling rest on a further run, with no atom moved and the spins started along c. All the others leave it out. In our tests on four compounds of Pb, formation energies lay 0.12 eV per atom below measured enthalpies on average without the coupling, and 0.03 below with it. The coupling's change in the states at the Fermi level is only rough, above all near a band's edge, since its tetrahedra aren't corrected for the bands' curvature.", "The formation energy is relative to ferromagnetic fcc Ni, fcc Pd (ferromagnetic in r²SCAN, unlike the real metal; the moments lower that metal by about 10 meV per Pd atom) and rhombohedral Bi."]}, "run_times": {"relaxation_and_ground_state": ["The learned potential PET-OMat, first guess at the structure, which DFT may not use (16 atoms): 6 s on 4 vCPUs (AMD EPYC).", "r²SCAN single point, 3 runs (16 atoms): from 14 s (32 k-points, spin-polarised) to 1.8 min (144 k-points, spin-polarised, light settings) on 4 vCPUs, summing to 2.6 min.", "r²SCAN single point, 7 runs (spin-polarised): from 41 s (32 atoms, 72 k-points, light settings) to 6.3 min (32 atoms, 432 k-points) on 16 vCPUs (Intel Xeon), summing to 13 min.", "r²SCAN relaxation (16 atoms, 243 k-points, spin-polarised, 6 steps): 48 s on 16 vCPUs (Intel Xeon).", "r²SCAN single point with band energies (32 atoms, 432 k-points, bands at 114 k-points, spin-polarised): 5.8 min on 16 vCPUs (Intel Xeon).", "r²SCAN single point with density of states (32 atoms, 42 k-points, 336-point k-mesh for the density of states, spin-polarised): 88 s on 16 vCPUs (Intel Xeon).", "r²SCAN+SOC single point with density of states (32 atoms, 42 k-points, 336-point k-mesh for the density of states): 9.7 min on 16 vCPUs (Intel Xeon).", "Together these used 8.5 vCPU-hours."]}}